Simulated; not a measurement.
{"formula": "LiPbAcTe3", "space_group": "P2_1/m", "property": "Bader charges", "method": {"name": "r²SCAN+rVV10, with Bader's analysis of the density", "program": "our DFT code", "known_error": "In our tests on over 100 crystals, our DFT code's and VASP's mean charges of an element differed by 0.01 e in the median, and by about 0.3 e at most, in perchlorates, where our DFT code's match a calculation with all the electrons."}, "notes": ["Sites are numbered by element in the order of the structure's list, and are given only where an element's atoms differ by 0.05 e or more.", "A Bader charge is not an oxidation state: in a salt it's usually smaller, and in an alloy it also counts how the atoms share the space.", "Our own script averages the atoms' charges, and gives any maximum of the density on a bond between two like atoms of a non-metal or metalloid to those atoms.", "The values leave out spin–orbit coupling.", "The remaining notes are on the crystal's structure and ground state.", "Without spin–orbit coupling, the gap in r²SCAN+rVV10 of a compound of Pb, Bi or Po can be far wider than the real one, as it is in PbTe and Bi₂Te₃.", "With spin–orbit coupling a gap in r²SCAN+rVV10 is usually too narrow, so it needn't be nearer the real one than the gap without."], "values": {"mean_charges_e": {"Li": 0.87, "Pb": 0.8, "Ac": 1.9, "Te": -1.19}, "charges_of_unlike_sites_e": {"Te1": -1.19, "Te2": -0.99, "Te3": -1.4}, "mean_basin_volumes_Å3": {"Li": 3.9, "Pb": 27.3, "Ac": 27.9, "Te": 47.5}}, "structure": {"cell": {"a": 9.407, "b": 4.503, "c": 9.872, "beta": 103.17}, "sites": [["Li", "2e", 0.0905, 0.25, 0.092], ["Pb", "2e", 0.6631, 0.25, 0.6559], ["Ac", "2e", 0.1803, 0.25, 0.7341], ["Te", "2e", 0.0952, 0.25, 0.3753], ["Te", "2e", 0.5769, 0.25, 0.3273], ["Te", "2e", 0.7875, 0.25, 0.0028]], "relaxed_in": "r²SCAN+rVV10", "starting_structure": "a calculated one from the Alexandria database"}, "ground_state": {"method": "r²SCAN+rVV10", "program": "our DFT code", "energy_above_hull_meV_per_atom": 48, "magnetic_order": "none"}, "run_times": {"this_property": ["Our DFT code, r²SCAN+rVV10 single point with Bader charges (12 atoms, 100 k-points): 14 s on 16 vCPUs (AMD EPYC)."]}}